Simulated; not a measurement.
{"formula": "Cs2AuNbS4", "space_group": "Fddd", "property": "band gap", "method": {"name": "HSE06, without phonons or spin–orbit coupling, but for the values that name the coupling", "program": "dft", "known_error": "In our tests on 150 semiconductors to which it gave 1 to 4 eV, HSE06 missed the measured gap by 0.3 eV on average, and was up to about 1 eV too narrow in ionic ones."}, "notes": ["HSE06's band edges were sought on its k-mesh, at points where the ground state's bands lie at or near their edges, and where its own levels pointed to a narrower gap. So a place that symmetry doesn't fix is usually taken from those bands, and is only rough.", "The change that spin–orbit coupling makes to the gap is from HSE06 made self-consistent with it.", "Coordinates of k are in the reciprocal axes of the conventional cell."], "values": {"band_gap_eV": 2.53, "gap_type": "indirect", "valence_top_at": "near k = (0.56, 0, 0)", "conduction_bottom_at": "Γ", "least_direct_gap_eV": 2.72, "least_direct_gap_at": "near k = (0.52, 0, 0)", "band_gap_with_spin_orbit_eV": 2.52, "least_direct_gap_with_spin_orbit_eV": 2.7}, "structure": {"origin_choice": 2, "cell": {"a": 5.813, "b": 14.059, "c": 24.07}, "sites": [["Cs", "16g", 0.125, 0.125, 0.3011], ["Au", "8a", 0.125, 0.125, 0.125], ["Nb", "8b", 0.125, 0.125, 0.625], ["S", "32h", 0.0974, 0.2771, 0.8201]], "relaxed_in": "r²SCAN+rVV10", "starting_structure": "a calculated one from the Alexandria database"}, "ground_state": {"method": "r²SCAN+rVV10", "program": "dft", "energy_above_hull_meV_per_atom": 14, "band_gap_eV": 1.93, "band_gap_with_spin_orbit_eV": 1.91, "magnetic_order": "none"}, "run_times": {"this_property": ["HSE06 single point with band energies, 2 runs (16 atoms, bands at 2 k-points): 18 s (12 k-points) and 33 s (24 k-points) on 16 vCPUs (Intel Xeon).", "HSE06+SOC single point with band energies (16 atoms, 12 k-points, bands at 2 k-points): 40 s on 32 vCPUs (AMD EPYC).", "Together these used 35 vCPU-minutes."]}}